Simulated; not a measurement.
{"formula": "Ti4VGa5", "space_group": "P4/mmm", "property": "magnetic moments under pressure", "method": {"name": "r²SCAN, from cells of slightly less and more volume with the shape and atoms relaxed, at 0 K", "program": "dft", "known_error": "In our tests of r²SCAN on three strongly magnetic metals, the net moment's fall with pressure was within 12% of the measured one in two of them, but three times too small in YFe₂, and in 29 crystals whose d ln m/d ln V was 1 or more, another meta-GGA found no magnetic order in half, and typically differed by a factor of two in the rest."}, "caution": "The crystal's structure or ground state is in some doubt; see the notes after the results.", "values": {"log_moment_slope_with_log_volume": 4.63, "hydrostatic_bulk_modulus_GPa": 121}, "structure": {"cell": {"a": 2.774, "c": 19.774}, "sites": [["Ti", "2g", 0, 0, 0.1982], ["Ti", "2g", 0, 0, 0.399], ["V", "1a", 0, 0, 0], ["Ga", "1d", 0.5, 0.5, 0.5], ["Ga", "2h", 0.5, 0.5, 0.097], ["Ga", "2h", 0.5, 0.5, 0.2987]], "relaxed_in": "r²SCAN", "starting_structure": "a calculated one from the Alexandria database"}, "ground_state": {"method": "r²SCAN", "program": "dft", "energy_above_hull_meV_per_atom": 12, "magnetic_order": "antiferromagnetic"}, "notes_on_the_results": {"notes": ["With 2% less and more volume (steps of 0.02 in ln V), and the shape and atoms relaxed, in the same magnetic order, the pressure changes by +2.54 and −2.31 GPa, which is a bulk modulus of 121 GPa. Each 1% of volume changes a by 0.35% and c by 0.30%.", "The integral of the spin density's size, which is 0.35 μB per atom, changes by −8.87% when squeezed and by +9.64% when stretched, so d ln m/d ln V is 4.63.", "The remaining notes are on the crystal's structure and ground state.", "Only some starts reach its moments, and DFT often gives such a metal moments that the real one lacks, so this one's may not be real."]}, "run_times": {"this_property": ["r²SCAN relaxation in a fixed cell, 7 runs (20 atoms, 324 k-points, spin-polarised): from 18 s (2 steps) to 70 s (3 steps) on 16 vCPUs, summing to 4.9 min."]}}